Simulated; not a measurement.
{"formula": "SrMg2Sb2", "space_group": "P-3m1", "property": "orbital make-up of the electronic states", "method": {"name": "r²SCAN+rVV10, with Löwdin's projections of the states", "program": "our DFT code", "known_error": "In our tests on 61 crystals, our DFT code and VASP agreed within 0.05 eV on a centre and 1 point on a share nine times in ten, but another choice of orbitals often changes a share by 10 to 60% of itself, and typically moves a centre by 0.1 eV, or by 0.3 for an early metal's d and 0.7 for a metal's p."}, "notes": ["Our DFT code projects the states on free atoms' orbitals, made orthogonal by Löwdin's method, and our own script averages over energy, so counts and shares are approximate.", "A shell's centre is the mean energy of the middle 80% of its filled states, over all its element's atoms, and its marks are the means around their 10% and 90% points. Its count includes its share of the bonds, so a formally empty shell has one too.", "Energies are from the valence-band top, and states are counted down to −17 eV. A shell may have gaps between its marks, so its centre is a mean and needn't be a level. Weight in a distant band can pull a mark far out, and the centre too.", "The shares of the highest filled and the lowest empty state are means over any states that are degenerate with them. Those within 0.3 eV can differ, since a flatter band nearby can outweigh that state.", "The rest of the states lies in shells that aren't named, such as most elements' outer s, or in no orbital, as between the atoms. Most metals' empty p shells aren't projected on, so their neighbours' counts and shares take in part of that weight.", "The empty d shell of Sr is projected on for the shares, and not for the counts.", "The d shell of Sr is wide enough to take in part of the neighbours' states, so its weight in the filled states can be too high.", "These states are calculated without spin–orbit coupling, which would split Sb 5p.", "The remaining notes are on the crystal's structure and ground state.", "The gap in r²SCAN+rVV10 is typically 20 to 30% too narrow, by our tests.", "With spin–orbit coupling a gap in r²SCAN+rVV10 is usually too narrow, so it needn't be nearer the real one than the gap without."], "values": {"filled_shells": {"Sb 5s": {"electrons_per_atom": 1.8, "centre_eV": -8.77, "lower_mark_eV": -9.2, "upper_mark_eV": -7.1}, "Sb 5p": {"electrons_per_atom": 5.0, "centre_eV": -1.82, "lower_mark_eV": -3.4, "upper_mark_eV": -0.7}}, "shares_within_0.3_eV_of_the_valence_band_top_percent": {"Sb 5p": 93, "Sr 4d": 4, "the rest": 3}, "shares_within_0.3_eV_of_the_conduction_band_bottom_percent": {"Sr 4d": 57, "Sb 5p": 8, "Sb 5s": 1, "the rest": 34}, "shares_of_the_highest_filled_state_percent": {"Sb 5p": 98, "the rest": 2}, "shares_of_the_lowest_empty_state_percent": {"Sr 4d": 57, "Sb 5p": 6, "Sb 5s": 2, "the rest": 35}}, "structure": {"cell": {"a": 4.709, "c": 7.818}, "sites": [["Sr", "1a", 0, 0, 0], ["Mg", "2d", "1/3", "2/3", 0.3723], ["Sb", "2d", "1/3", "2/3", 0.7429]], "relaxed_in": "r²SCAN+rVV10", "starting_structure": "a measured one from the Crystallography Open Database"}, "ground_state": {"method": "r²SCAN+rVV10", "program": "our DFT code", "energy_above_hull_meV_per_atom": 0, "magnetic_order": "none"}, "run_times": {"this_property": ["Our DFT code, r²SCAN+rVV10 single point with density of states, 2 runs (5 atoms, 144 k-points, 1,372-point k-mesh for the density of states): 9 to 10 s each on 16 vCPUs (AMD EPYC).", "Of these, the runs added for the analysis of the shells used 2.4 vCPU-minutes.", "Of these, the runs added for the analysis of the band edges used 2.7 vCPU-minutes."]}}